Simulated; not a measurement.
{"step": "AlH3(N(CH3)3)* → AlH2(N(CH3)3)* + H*", "covered_by": "N(CH3)2*, 5 in the cell, or 3.6 a nm²", "face": "Al₃Ti(110)", "about": "Part of a network of reactions for the thermal atomic layer deposition of Al3Ti on itself. The slab was cut from the crystal at rev-vdW-DF2's lattice (a = 3.833, c = 8.610 Å), and is 8.1 Å thick, with its lowest 57% of atoms held and Al outermost. In rev-vdW-DF2 it had the lowest surface energy of 23 endings of 9 low-index faces that aren't polar, each in its smallest cell, at chemical potentials midway between those of the film's equilibria with its two neighbouring solids. In rev-vdW-DF2's tests of this slab with Cl, CO and an adatom, a finer k-mesh than the energies' moved an energy of adsorption by up to 0.03 eV (1.9%), a wider cell (where the site was the same) by 0.007 eV (0.5%), and more held layers by 0.07 eV (4.5%), where the percentages are of those energies' mean size.", "method": "Plane-wave PAW DFT in our DFT code. rev-vdW-DF2 made the structures and vibrations, from starts that learned potentials proposed, and r²SCAN+rVV10, optB88-vdW and RPBE are single points on those structures. optB88-vdW is close kin to rev-vdW-DF2, so their agreement shows little. RPBE has no dispersion, so it binds large fragments too weakly, to the slab and to each other. A star marks what is adsorbed. Energies are electronic, with no zero-point energy unless they say so. PET-MAD ran with D3 dispersion. The slab is Al66Ti18, with its lowest 48 atoms held, in a cell of 1.40 nm² by 27.5 Å, with a dipole correction. Its k-mesh is 2×2 shifted for structures and 3×3 shifted for energies, which are extrapolated from a Gaussian smearing of 0.2 eV. Each energy had a search for lower electronic states. rev-vdW-DF2's also tested for a magnet, and the other methods have spin only where it found one. In a bond or a structure the slab's atoms are marked (s) and the layer's (l), and z is from the slab's highest atom under the layer alone. Atoms count as bonded within 1.22 times the sum of their covalent radii plus 0.1 Å, and hollows of different stacking aren't told apart. Wavenumbers are with the slab held still, so by the reduced mass the stretch of a bond to one of its atoms is too low, by up to about half where that atom is much the lighter. The layer is held still too, so the stretch of a heavy atom's bond to one of its light atoms can be several times too low. The layer's copies are spectators, and whatever the equation names is added to them. Every structure has that same count, which stay whole on the slab but are arranged anew, and its energy is taken against the layer alone, as its own search arranged it, which needn't be the lowest way. What is added can squeeze the spectators into the rest of a small cell, which can cost more than on a wide face at this coverage. Only a metal atom that is added, bare or in a complex, may bond to spectators, and not if one of its ligands is their like. Any other bond to one counts as another species, and so as another step. Whether such a layer would form, or last at a process's temperature, isn't tested here. Each reactant and product is at its lowest found, in a cell of its own with the whole layer. But AlH3(N(CH3)3)* was sought by landing the free molecule, so a lower form may lie behind a barrier. A path may pass through such a form, and the values still count from the given one.", "the_layer_alone_in_rev-vdW-DF2": {"copies_by_their_bonds": {"N to 2 Al": 5}}, "search": "The learned potential PET-MAD began 18 scans and 40 guesses with the bonds half made, tried tops in 80 further arrangements of the spectators, and refined the lowest. DFT tried 3 of its lowest paths, and a lower one may exist. Moves between sites, of the spectators too, are taken to be faster than the step.", "known_errors": ["Against 15 barriers of small molecules on Ru, Rh, Ir and NiAl, derived from measurements (three are those of functionals that match molecular beams, one of them RPBE), the mean absolute error was 0.41 eV (46% of the mean size) in rev-vdW-DF2, 0.50 (55%) in r²SCAN+rVV10, 0.35 (39%) in optB88-vdW and 0.16 (18%) in RPBE. On average rev-vdW-DF2 put the 7 from the gas 0.56 eV (77%) too low, the 5 splittings on the surface 0.29 eV (31%) too low and the 3 recombinations 0.28 eV (22%) too high. In rev-vdW-DF2, 29 differences between them of over 0.2 eV (0.87 on average) were 58% off, and 86% had the right sign. So rev-vdW-DF2 missed our pass mark (0.2 eV and 25%, with differences under 50% off and 85% right in sign). RPBE met it. Trends between faces are barely tested. No measured case had a halogen, a precursor or a large ligand, or was on Mo or a silicide.", "In all 26 whole reactions that were checked against tabulated enthalpies (of metal halides, carbonyls and RuO₄), all four methods put the way from the gaseous precursor to the film too far uphill, by a mean 1.6 to 1.9 eV a molecule (47% to 57% of the mean size). Their spread doesn't show this error, and how it's shared among the steps is unknown.", "That check is of clean faces. Among spectators only two values were checked, water's binding among O on Ru and CO's barrier to burning among O on Rh (with 0.44 of a layer, against the measured 0.5), and the mean absolute error was 0.18 eV (20% of the mean size) in rev-vdW-DF2, 0.33 (37%) in r²SCAN+rVV10, 0.18 (21%) in optB88-vdW and 0.27 (30%) in RPBE. These are too few for a pass.", "A lower arrangement may exist. A fragment that is no step's reactant has seldom had such a start.", "Of 161 random states and tops on covered faces, a search twice as long from another seed found one lower by over 0.1 eV for 29 (18%), by 1.12 eV at most, and only a higher one for 25. It found one for 1 of the 2 that had none.", "In 14 random cases with no spin in the narrower cells, VASP's r²SCAN+rVV10 gave the saddles' heights over their two ends within 0.008 eV of this program's on average (1.0% of their mean size), and 0.04 eV at worst."], "outcome": "The top is a saddle that was converged on DFT's forces, with a negative curvature along its mode. DFT relaxations from its two sides gave the structures before and after it. Those could stop at 0.05 eV/Å, so either may be a shelf and no true minimum.", "top_above_the_reactants_eV": {"covered": {"rev-vdW-DF2": 0.37, "r²SCAN+rVV10": 0.26, "optB88-vdW": 0.56, "RPBE": 1.01, "range": "0.75 eV, 136% of their mean size (0.30 eV without RPBE)"}, "clean": {"rev-vdW-DF2": 0.06, "r²SCAN+rVV10": 0.06, "optB88-vdW": 0.11, "RPBE": 0.15}}, "top_above_the_free_molecule_eV": {"covered": {"rev-vdW-DF2": -0.16, "r²SCAN+rVV10": -0.27, "optB88-vdW": -0.14, "RPBE": 1.18, "range": "1.45 eV, 331% of their mean size (0.13 eV without RPBE)", "signs": "differ, but only by RPBE's"}, "clean": {"rev-vdW-DF2": -1.4, "r²SCAN+rVV10": -1.62, "optB88-vdW": -1.27, "RPBE": -0.47}}, "rise_of_the_top_from_the_clean_face_eV": {"rev-vdW-DF2": 1.24, "r²SCAN+rVV10": 1.34, "optB88-vdW": 1.13, "RPBE": 1.65, "range": "0.52 eV, 39% of their mean size (0.21 eV without RPBE)", "signs": "agree"}, "rates": {"about": "By transition-state theory, at kT/h over the highest in free energy of the top and the two sides, with no tunnelling, diffusion or count of equivalent paths. Where two fragments meet, a constant is per site, and is to be multiplied by both coverages. The adsorbate's atoms vibrate harmonically on a rigid slab, with imaginary modes and those under 50 cm⁻¹ raised to that, which understates the entropy of what is loosely bound. They leave out the layer's own vibrations and the entropy of its arrangements. The products apart have no energy here, so no rise to them is counted.", "°C": [200, 300, 400], "forward": {"rev-vdW-DF2_zero_point_change_to_the_top_eV": -0.05, "rev-vdW-DF2_prefactor_over_the_top_at_300_°C_per_s": "2.3e+11", "log10_rate_constant_per_s": {"rev-vdW-DF2": [8.0, 8.6, 9.0], "r²SCAN+rVV10": [9.1, 9.5, 9.8], "optB88-vdW": [5.9, 6.9, 7.5], "RPBE": [1.2, 3.0, 4.2], "range": [7.9, 6.5, 5.6], "range_without_RPBE": [3.2, 2.6, 2.3]}}, "from_the_gas": {"about": "Of an ideal gas that is trapped at every collision, and then either leaves or takes this step, on 15 sites a nm². It assumes a free way to where the path begins, which may be a ready hole in the layer, so the real chance may be orders of magnitude lower.", "collisions_per_site_and_s_at_10_Pa": [8600.0, 7800.0, 7200.0], "log10_chance_per_collision_if_the_way_in_is_free": {"rev-vdW-DF2": [-2.8, -3.0, -3.1], "r²SCAN+rVV10": [-1.6, -2.0, -2.3], "optB88-vdW": [-3.0, -3.2, -3.3], "RPBE": [-17.1, -14.8, -13.2], "range": [15.5, 12.8, 10.9], "range_without_RPBE": [1.4, 1.2, 1.0]}}}, "in_rev-vdW-DF2": {"apart": {"AlH3(N(CH3)3)*": "it lies clear of the slab", "H*": "H to 1 Al and 1 Ti"}, "along_the_path": {"before": {"eV_against_the_top_on_the_structures_mesh": -0.06, "parting_Al1–H17_Å": 1.81, "bonded": "Al to 3 Al and 1 Ti; H to 1 Al; H to 1 Al and 1 Ti"}, "top": {"eV_against_the_top_on_the_structures_mesh": 0.0, "parting_Al1–H17_Å": 2.2, "bonded": "Al to 3 Al and 1 Ti; H to 1 Al; H to 1 Al and 1 Ti"}, "after": {"eV_against_the_top_on_the_structures_mesh": -0.08, "parting_Al1–H17_Å": 2.74, "bonded": "Al to 3 Al and 1 Ti; H to 1 Al (×2); H to 2 Al and 1 Ti"}}, "at_the_top": {"bonds_to_the_slab_Å": {"Al1–Al(s)": [2.61, 2.76, 3.12], "Al1–Ti(s)": [2.69], "H15–Al(s)": [1.76], "H17–Ti(s)": [1.83], "H17–Al(s)": [1.89]}, "own_bonds_Å": {"Al1–N6": 2.35, "C2–N6": 1.48, "N6–C7": 1.48, "N6–C11": 1.48, "Al1–H15": 1.77, "Al1–H16": 1.69}, "bader_charge_e": -1.17, "bader_charges_e": {"Al1": 1.34, "C2": 0.29, "N6": -1.05, "C7": 0.28, "C11": 0.29}, "work_function_eV": {"the_layer_alone": 3.06, "with_it": 2.63}, "wavenumbers_cm-1": "489i 53 74 90 108 137 171 207 228 259 274 277 315 405 420 423 464 485 706 754 807 982 993 1033 1075 1081 1110 1191 1222 1237 1360 1382 1387 1421 1425 1428 1436 1448 1456 1462 1480 1495 2894 2900 2913 2985 2995 3000 3022 3045 3075", "to_the_nearest_spectators_Å": ["H3–H(l) 2.20", "H10–H(l) 2.30", "Al1–H(l) 2.63"], "structure_Å": "Al1 0.00 0.00 1.22; C2 0.73 -0.66 4.36; H3 0.18 -1.57 4.09; H4 1.80 -0.83 4.23; H5 0.54 -0.43 5.43; N6 0.26 0.46 3.52; C7 -1.13 0.76 3.94; H8 -1.15 0.95 5.03; H9 -1.50 1.64 3.40; H10 -1.77 -0.10 3.71; C11 1.10 1.65 3.71; H12 1.08 1.98 4.77; H13 0.73 2.47 3.07; H14 2.14 1.43 3.42; H15 -0.91 1.49 1.51; H16 -0.63 -1.47 1.75; H17 1.83 -0.51 0.12; Ti(s) 0.79 -0.13 -1.34; Al(s) -1.98 -0.15 -1.18; Al(s) -0.63 -2.34 -0.10; Al(s) -0.65 2.15 -0.10; Al(s) 2.09 -2.36 -0.13; H(l) -1.57 -2.75 3.45; H(l) -3.65 0.84 2.78; H(l) 2.28 -0.63 2.39"}}, "notes": ["AlH3(N(CH3)3)* is bound differently on the clean face (Al to 4 Al and 1 Ti; H to 1 Al (×3)), so the two faces' values are of unlike states.", "In RPBE the reactant lies above the free molecule at this structure, so barriers and rates from that state mean little there."], "doubts": ["The barrier to getting through the layer from the gas has no estimate here, and may be what limits this step.", "Some of these results are doubtful; see the notes after them."], "notes_on_the_results": {"doubts": ["In rev-vdW-DF2 3 of 6 starts of AlH3(N(CH3)3)* didn't stay as they were. The lowest of those became AlH3* + N(CH3)3*, 0.28 eV below the given state, which may be short-lived.", "On PET-MAD 6 of 56 starts of AlH3(N(CH3)3)* broke up, so it may split where it reaches the slab, as most of those starts put it in a ready hole in the layer. Its state is only the lowest that stayed whole."]}, "run_times": ["a search for a fragment's layers with the learned potential PET-MAD (174 atoms): 5,195 s on 16 vCPUs (AMD EPYC).", "anneals by molecular dynamics, and relaxations with a learned potential, and not DFT (129 atoms): 114 s on one shared H100.", "relaxations with a learned potential, and not DFT (129 atoms): 2 s on one shared H100.", "rev-vdW-DF2 relaxation of a slab in our DFT code, 5 runs (129 atoms): 82 to 131 s each on 16 vCPUs (AMD EPYC, Intel Xeon).", "rev-vdW-DF2 single point on a slab in our DFT code, with a search for lower electronic states, 4 runs (129 to 146 atoms): 27 to 338 s each on 16 vCPUs (AMD EPYC, Intel Xeon).", "a search for a fragment's poses with the learned potential PET-MAD (101 atoms): 839 s on 16 vCPUs (AMD EPYC).", "a search for a step's saddles with the learned potential PET-MAD, 2 runs (101 to 146 atoms): 947 to 2,397 s each on 16 vCPUs (AMD EPYC).", "a search for a fragment's poses among spectators with the learned potential PET-MAD (146 atoms): 1,614 s on 16 vCPUs (AMD EPYC).", "rev-vdW-DF2 search for a saddle and its ends in our DFT code, with the learned potential PET-MAD choosing the steps (146 atoms): 1,763 s on 16 vCPUs (Intel Xeon).", "r²SCAN+rVV10 single point on a slab in our DFT code, with a search for lower electronic states, 2 runs (129 to 146 atoms): 137 to 210 s each on 16 vCPUs (AMD EPYC, Intel Xeon).", "optB88-vdW single point on a slab in our DFT code, with a search for lower electronic states, 2 runs (129 to 146 atoms): 68 to 152 s each on 16 vCPUs (Intel Xeon).", "RPBE single point on a slab in our DFT code, with a search for lower electronic states, 2 runs (129 to 146 atoms): 51 to 102 s each on 16 vCPUs (AMD EPYC, Intel Xeon).", "rev-vdW-DF2 force constants of an adsorbate by finite differences in our DFT code, 3 runs (146 atoms): 529 to 954 s each on 16 vCPUs (AMD EPYC, Intel Xeon)."]}